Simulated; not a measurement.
{"formula": "InGa3P4", "space_group": "P-43m", "property": "vacancy", "of": {"defect": "Ga vacancy", "ends_as": "P on Ga's site beside a vacancy of P", "charge": 0}, "method": {"name": "r²SCAN supercell, relaxed in a fixed cell", "program": "dft", "known_error": "In 25 pure metals the vacancy's energy was 0.3 eV from the measured one on average and up to 1.1 eV off, and five vacancies other than O's in compounds with a gap were 0.2 to 1.1 eV too low; no alloy or metallic compound was checked, and of magnetic compounds only two oxides, whose O vacancies were 0.3 and 0.9 eV too high."}, "notes": ["It is in a supercell of 64 atoms that repeats every 11.1 Å.", "In the compound the chemical potential of Ga is at most its element's, and wherever it is lower, the vacancy costs less by as much.", "Only the neutral defect was calculated, though in a crystal with a gap a charged one may cost less.", "The remaining notes are on the crystal's structure and ground state.", "The gap in r²SCAN is typically 20 to 30% too narrow, by our tests."], "caution": "Some of these results are doubtful; see the notes after them.", "values": {"formation_energy_with_its_atom_put_in_its_element_eV": 4.1, "the_same_with_no_atom_moved_eV": 4.89, "element_as": "α-Ga (space group Cmce)", "change_of_net_moment_muB": null}, "structure": {"cell": {"a": 5.566}, "sites": [["In", "1a", 0, 0, 0], ["Ga", "3c", 0, 0.5, 0.5], ["P", "4e", 0.2602, 0.2602, 0.2602]], "relaxed_in": "r²SCAN", "starting_structure": "an ordered model of a disordered alloy, made by putting other elements into a structure from the Materials Project or the Crystallography Open Database and relaxing it with the learned potential PET-OMat"}, "ground_state": {"method": "r²SCAN", "program": "dft", "energy_above_hull_meV_per_atom": 25, "magnetic_order": "none"}, "notes_on_the_results": {"notes": ["The energy with no atom moved is rough, since it adds the gain by relaxing as found on the relaxation's coarser k-points.", "Relaxing moves the nearest atoms: 4 P by 0.07 to 2.27 Å inwards. One P atom moves into the empty site and leaves its own, so the defect is an antisite beside a vacancy of P. The distances that shorten by 0.4 Å or more, to under 3.6 Å, are 2 P–P from 3.94 to 2.25 Å, 1 P–P from 3.77 to 2.30 Å and 2 Ga–In from 3.94 to 2.94 Å.", "It has no moment in this cell, where both spins share an odd number of electrons equally, though a lone vacancy would have at least one unpaired. The crystal's gap in r²SCAN is 1.60 eV, and the vacancy leaves 1.0 electrons in it, about 0.8 eV above the valence band, and 1.0 empty states in it, about 0.8 eV above the valence band.", "The final run's finer k-points raised the vacancy's energy by 0.13 eV, which is included. A learned potential (PET-OMat) gave DFT its first guess, and found no other low minimum by pushing the atoms around this vacancy. Three further starting structures for DFT had a new bond between two of the vacancy's anions, or one anion moved into the empty site. One of the second kind gave the lowest form. Such a search can miss a still lower form. Also relaxed: the same site from its first guess, 0.59 eV higher (its largest move is P's 0.18 Å)."]}, "run_times": {"this_property": ["The learned potential PET-OMat, relaxations of a supercell with a vacancy (63 atoms, 1 defect position): 32 s on 16 vCPUs (AMD EPYC).", "r²SCAN relaxation in a fixed cell, 6 runs (63 atoms, 4 k-points): from 18 s (5 steps) to 41 s (9 steps) on 16 vCPUs (AMD EPYC), summing to 3.1 min.", "r²SCAN relaxation in a fixed cell, 2 runs (4 k-points, 8 steps): 93 s (63 atoms) and 2.0 min (64 atoms) on 4 vCPUs (Intel Xeon).", "r²SCAN single point, 11 runs: from 6 s (8 atoms, 32 k-points) to 4.1 min (63 atoms, 3×3×3 k-mesh) on 4 vCPUs, summing to 17 min.", "r²SCAN single point, 5 runs (63 atoms, spin-polarised): from 32 s to 61 s (both of those: 4 k-points) on 16 vCPUs (AMD EPYC), summing to 3.9 min.", "Together these used 3.4 vCPU-hours.", "Its runs, timed or not, include those on the perfect crystal, but not any shared ones behind its element's energy."]}}